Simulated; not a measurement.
{"formula": "Ba4Pt", "space_group": "Cmce", "property": "orbital make-up of the electronic states", "method": {"name": "r²SCAN+rVV10, with Löwdin's projections of the states", "program": "our DFT code", "known_error": "In our tests on 61 crystals, our DFT code and VASP agreed within 0.05 eV on a centre and 1 point on a share nine times in ten, but another choice of orbitals often changes a share by 10 to 60% of itself, and typically moves a centre by 0.1 eV, or by 0.3 for an early metal's d and 0.7 for a metal's p."}, "notes": ["Our DFT code projects the states on free atoms' orbitals, made orthogonal by Löwdin's method, and our own script averages over energy, so counts and shares are approximate.", "A shell's centre is the mean energy of the middle 80% of its filled states, over all its element's atoms, and its marks are the means around their 10% and 90% points. Its count includes its share of the bonds, so a formally empty shell has one too.", "Energies are from the Fermi level, and states are counted down to −12 eV, or −17 for Ba 5p. A shell may have gaps between its marks, so its centre is a mean and needn't be a level. Weight in a distant band can pull a mark far out, and the centre too.", "Densities of states are of both spins, and are converged to about 5%, except beside narrow peaks and in dips. Those at the Fermi level are averaged over about 0.1 eV, so beside a steep edge they take in its tail.", "The rest of the states lies in shells that aren't named, such as most elements' outer s, or in no orbital, as between the atoms. Most metals' empty p shells aren't projected on, so their neighbours' counts and shares take in part of that weight.", "The empty d shell of Ba is projected on for the shares, and not for the counts.", "The d shell of Ba is wide enough to take in part of the neighbours' states, so its weight at the Fermi level can be too high.", "These states are calculated without spin–orbit coupling, which would split Ba 5p and Pt 5d.", "The remaining notes are on the crystal's structure and ground state.", "r²SCAN+rVV10 can give a metal moments that are too large, or that the real one lacks, and can choose the wrong order."], "caution": "The crystal's structure or ground state is in some doubt; see the notes after the results.", "structure": {"cell": {"a": 8.918, "b": 15.802, "c": 7.457}, "sites": [["Ba", "8e", 0.25, 0.0771, 0.25], ["Ba", "8f", 0, 0.1643, 0.7805], ["Pt", "4a", 0, 0, 0]], "relaxed_in": "r²SCAN+rVV10", "starting_structure": "a calculated one from the Alexandria database"}, "values": {"filled_shells": {"Ba 5p": {"electrons_per_atom": 6.0, "centre_eV": -14.49, "lower_mark_eV": -14.8, "upper_mark_eV": -14.2}, "Pt 5d": {"electrons_per_atom": 9.5, "centre_eV": -3.21, "lower_mark_eV": -3.4, "upper_mark_eV": -3.0}}, "states_at_the_fermi_level_per_eV_per_atom": 0.55, "mean_states_per_eV_per_atom_in_ranges_from_the_fermi_level": {"−1.5 to 0 eV": 0.72, "−0.3 to 0 eV": 0.52, "0 to 0.3 eV": 0.89, "0 to 1.5 eV": 1.65}, "shares_at_the_fermi_level_percent": {"Ba 5d": 79, "Pt 5d": 2, "the rest": 19}, "states_at_the_fermi_level_per_eV_per_atom_of_its_element": {"Ba 5d": 0.54, "Pt 5d": 0.053}}, "ground_state": {"method": "r²SCAN+rVV10", "program": "our DFT code", "energy_above_hull_meV_per_atom": 0, "magnetic_order": "ferromagnetic", "kind_of_order_is_decided_in_this_method": false}, "notes_on_the_results": {"notes": ["Within 1.5 eV of the Fermi level the density of states, per eV and atom and averaged over about 0.1 eV, is highest (2.23) at +0.95 eV. Within 1.5 eV of the Fermi level it is lowest (0.41) at the lower end of that range.", "The remaining notes are on the crystal's structure and ground state.", "The magnetic order is undecided, since no order with opposed spins was tried."]}, "run_times": {"this_property": ["Our DFT code, r²SCAN+rVV10 single point with density of states, 2 runs (10 atoms, 200 k-points, 4,356-point k-mesh for the density of states, spin-polarised): 12 to 13 min each on 16 vCPUs (Intel Xeon).", "Of these, the runs added for the analysis of the shells (methods run: r²SCAN+rVV10) used 3.3 vCPU-hours.", "Of these, the runs added for the analysis of the Fermi level (methods run: r²SCAN+rVV10) used 3.2 vCPU-hours.", "A calculation may also rest on runs that weren't added for it."]}}